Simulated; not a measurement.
{"material": "Ag on GaAs(001)", "family": "semiconductors under one contact", "design": {"semiconductor": "GaAs", "face": "(001)", "contact": "Ag"}, "name": "Ag on GaAs(001)", "semiconductor": "GaAs", "semiconductor_face": "(001)", "contact": "Ag", "contact_structure": "fcc", "contact_space_group": "Fm-3m", "spin": "none, so any magnetic order is left out", "terminating_element": null, "segregated_element": null, "method": "Periodic cells of alternating semiconductor and contact, each with two interfaces and its own orientation of the contact, which takes the strain. The learned potential PET-MAD chose each cell's endings and arrangement. Our DFT code then relaxed all but the semiconductor's middle in r²SCAN (PAW, 480 eV). A barrier joins r²SCAN's Fermi level to the bulk's HSE06 band edges through the electrostatic potential in that middle, with spin–orbit coupling in the valence edge. It and the interface energy are means of the cell's two interfaces. The interface energy is against the bulk semiconductor and the strained contact, whose strain energy is the learned potential's, at the chemical potentials given, and against the pure element for any added atoms. A relaxation has settled once its forces are under 0.12 eV/Å and the next step promises under 0.03 eV, or once they are under 0.35 eV/Å and two steps have gained under 0.03 eV.", "check_against_measurements": {"summary": "The calculated electron barriers were compared with 84 published values, for cleanly laid metals and a few silicides on 16 semiconductors, and their difference between two semiconductors under one contact was 0.42 eV off (root mean square), or 0.38 eV without two partly finished cases. Diamond, SiC, GaN and ZnO were then set aside, as their barriers had been 0.6 to 1.2 eV off in separate checks of changing the contact, and on the other eleven it was 0.30 eV off, against 0.58 eV for predicting none, with barriers that were 0.16 eV too low on average, and nearly 0.4 eV on ZnS, ZnTe and CdTe. The difference between two contacts on one III–V crystal was worse than predicting none, and so was that between two nitrides or other such compounds on Si or Ge. On Ge, counting a later comparison, six of the seven contacts that were calculated under 0.35 eV measure 0.49 to 0.60. The ordered alloys, InAs, GaSb, AlSb, AlP, BP, BAs, BeTe, CdSe, the polar faces of CdS, compound contacts on any of these but Si and Ge, hole barriers, interface energies and the effect of changing the face are unchecked.", "properties": {"electron barrier": {"bar": "missed, with an error in a change of 0.42 eV, against a bar of 0.40 and 1.50 for predicting no change, once two partly finished cases are counted", "least_change_taken_as_resolved": "0.45 eV"}}, "failed": {"a barrier's change between two contacts on one III–V crystal": "an error in a change of 0.22 eV, against a bar of 0.40 and 0.17 for predicting no change", "a barrier's change between two nitrides or other such compounds on Si or Ge": "an error in a change of 0.36 eV, against a bar of 0.40 and 0.26 for predicting no change"}}, "notes": ["arsenic's chemical potential is against its layers as r²SCAN relaxed them, which lie much further apart than in grey arsenic", "every interface is clean and at 0 K; the search lets the outer 3 to 4 Å of each crystal mix, which for a reactive metal can take up most or all of the contact, as that may be only 11 Å thick", "the search is short and can miss the lowest arrangement, and the barriers have no image lowering or band bending", "the k-mesh is shifted to leave out the zone's centre, so states at a band's very edge aren't sampled; a negative barrier means that the Fermi level lies in the band, and its size is rough", "VASP supplied the band edges' small steps from the k-mesh to the true extrema, and the spin–orbit shift"], "caution": "Some of these results are doubtful; see the notes after them.", "electron_barrier_eV": 0.77, "hole_barrier_eV": 0.45, "hse06_band_gap_eV": 1.23, "interface_energy_J_per_m2": 0.99, "values_are": "means over the cells", "cells_without_a_result": 0, "barrier_standard_error_eV": 0.07, "barrier_standard_error_is": "from the 0.14 eV by which such a contact's cells usually scatter", "chemical_potentials_against_the_elements_eV": {"Ga": -0.45, "As": -0.45, "Ag": 0.0}, "cells": [{"contact_face": "(100)", "contact_strains_percent": [-2.3, -2.3], "area_angstrom2": 64.3, "formula": "Ag56As36Ga32", "electron_barrier_eV": 0.69, "hole_barrier_eV": 0.53, "interface_energy_J_per_m2": 0.91, "k_mesh": [4, 4, 1], "largest_force_eV_per_angstrom": 0.114, "relaxation_settled": true, "thickest_mixed_layer_angstrom": 0.0, "contact_atoms": 56, "contact_atoms_over_3.6_angstrom_from_the_semiconductors": 40, "structure_from_the_learned_potential": {"lattice_angstrom": [[8.019, 0.0, 0.0], [0.0, 8.019, 0.0], [2.008, 2.023, 39.265]], "species": ["Ag", "Ag", "Ag", "Ag", "Ag", "Ag", "Ag", "Ag", "Ag", "Ag", "Ag", "Ag", "Ag", "Ag", "Ag", "Ag", "As", "As", "As", "As", "Ga", "Ga", "Ga", "Ga", "As", "As", "As", "As", "Ga", "Ga", "Ga", "Ga", "As", "As", "As", "As", "Ga", "Ga", "Ga", "Ga", "As", "As", "As", "As", "Ga", "Ga", "Ga", "Ga", "As", "As", "As", "As", "Ga", "Ga", "Ga", "Ga", "As", "As", "As", "As", "Ga", "Ga", "Ga", "Ga", "As", "As", "As", "As", "Ga", "Ga", "Ga", "Ga", "As", "As", "As", "As", "Ga", "Ga", "Ga", "Ga", "As", "As", "As", "As", "Ag", "Ag", "Ag", "Ag", "Ag", "Ag", "Ag", "Ag", "Ag", "Ag", "Ag", "Ag", "Ag", "Ag", "Ag", "Ag", "Ag", "Ag", "Ag", "Ag", "Ag", "Ag", "Ag", "Ag", "Ag", "Ag", "Ag", "Ag", "Ag", "Ag", "Ag", "Ag", "Ag", "Ag", "Ag", "Ag", "Ag", "Ag", "Ag", "Ag"], "cartesian_positions_angstrom": [[6.022, 8.005, -15.388], [2.012, 3.994, -15.388], [6.019, 3.995, -15.382], [2.009, 8.005, -15.382], [4.015, 6.002, -15.368], [0.005, 5.998, -15.368], [0.005, 1.992, -15.368], [4.015, 1.989, -15.367], [6.019, 6.01, -13.344], [2.01, 5.988, -13.344], [6.02, 1.979, -13.344], [2.009, 2.001, -13.343], [0.016, 8.002, -13.102], [4.004, 8.003, -13.102], [8.014, 3.993, -13.101], [4.026, 3.993, -13.102], [4.013, 5.998, -11.395], [0.004, 5.999, -11.395], [4.013, 1.989, -11.395], [0.004, 1.988, -11.395], [2.008, 6.01, -9.937], [6.018, 6.011, -9.937], [6.018, 2.001, -9.937], [2.008, 2.001, -9.937], [2.007, 8.014, -8.518], [6.018, 4.005, -8.518], [2.007, 4.005, -8.518], [6.018, 8.015, -8.518], [4.012, 4.007, -7.093], [4.012, -0.003, -7.093], [0.002, 4.007, -7.092], [0.002, -0.003, -7.092], [4.01, 6.012, -5.676], [4.01, 2.002, -5.676], [8.02, 6.012, -5.676], [8.02, 2.002, -5.676], [6.015, 2.005, -4.253], [6.015, 6.015, -4.253], [2.005, 2.005, -4.253], [2.005, 6.015, -4.253], [6.015, 4.01, -2.835], [6.015, 0.0, -2.835], [2.005, 4.01, -2.835], [2.005, 0.0, -2.835], [0.0, 0.0, -1.418], [0.0, 4.01, -1.418], [4.01, 0.0, -1.418], [4.01, 4.01, -1.418], [0.0, 2.005, 0.0], [0.0, 6.015, 0.0], [4.01, 2.005, 0.0], [4.01, 6.015, 0.0], [2.005, 6.015, 1.418], [2.005, 2.005, 1.418], [6.015, 6.015, 1.418], [6.015, 2.005, 1.418], [2.005, 0.0, 2.835], [2.005, 4.01, 2.835], [6.015, 0.0, 2.835], [6.015, 4.01, 2.835], [4.01, 4.01, 4.253], [4.01, 0.0, 4.253], [8.019, 4.01, 4.253], [8.019, 0.0, 4.253], [4.01, 6.014, 5.675], [4.009, 2.004, 5.675], [8.017, 6.014, 5.676], [8.018, 2.004, 5.675], [2.004, 2.007, 7.092], [6.013, 2.007, 7.093], [6.013, 6.016, 7.094], [2.004, 6.016, 7.093], [2.001, 8.02, 8.517], [2.001, 4.01, 8.518], [6.011, 4.01, 8.518], [6.011, 0.002, 8.517], [8.015, 8.02, 9.934], [-0.004, 4.011, 9.934], [4.006, 4.011, 9.935], [4.005, 8.02, 9.934], [4.012, 2.005, 11.394], [0.001, 6.015, 11.394], [0.0, 2.005, 11.394], [4.012, 6.015, 11.394], [2.006, 2.013, 13.1], [2.005, 6.013, 13.1], [6.015, 6.023, 13.102], [6.014, 2.003, 13.103], [-0.004, 4.012, 13.346], [4.014, 4.013, 13.346], [0.006, 0.004, 13.346], [4.004, 8.021, 13.347], [4.017, 2.008, 15.367], [0.007, 6.018, 15.367], [0.0, 2.009, 15.368], [4.01, 6.018, 15.369], [2.007, 4.01, 15.385], [6.017, 8.02, 15.385], [6.017, 4.016, 15.387], [2.007, 0.006, 15.388], [2.01, 2.008, 17.509], [0.004, 0.003, 17.506], [2.01, 6.018, 17.509], [0.005, 4.013, 17.506], [6.02, 2.008, 17.509], [4.015, 0.004, 17.506], [6.02, 6.018, 17.509], [4.014, 4.013, 17.506], [0.006, 2.008, 19.633], [6.02, 0.003, 19.633], [0.006, 6.018, 19.632], [6.02, 4.013, 19.633], [4.016, 2.008, 19.632], [2.011, 0.003, 19.633], [4.016, 6.018, 19.633], [2.011, 4.013, 19.633], [6.021, 2.008, 21.757], [4.017, 0.004, 21.759], [6.022, 6.018, 21.757], [4.017, 4.012, 21.759], [2.012, 2.008, 21.757], [0.007, 0.003, 21.759], [2.011, 6.018, 21.757], [0.007, 4.013, 21.759]]}, "structure_relaxed_in_r2scan": {"lattice_angstrom": [[8.019, 0.0, 0.0], [0.0, 8.019, 0.0], [2.008, 2.023, 39.265]], "species": ["Ag", "Ag", "Ag", "Ag", "Ag", "Ag", "Ag", "Ag", "Ag", "Ag", "Ag", "Ag", "Ag", "Ag", "Ag", "Ag", "As", "As", "As", "As", "Ga", "Ga", "Ga", "Ga", "As", "As", "As", "As", "Ga", "Ga", "Ga", "Ga", "As", "As", "As", "As", "Ga", "Ga", "Ga", "Ga", "As", "As", "As", "As", "Ga", "Ga", "Ga", "Ga", "As", "As", "As", "As", "Ga", "Ga", "Ga", "Ga", "As", "As", "As", "As", "Ga", "Ga", "Ga", "Ga", "As", "As", "As", "As", "Ga", "Ga", "Ga", "Ga", "As", "As", "As", "As", "Ga", "Ga", "Ga", "Ga", "As", "As", "As", "As", "Ag", "Ag", "Ag", "Ag", "Ag", "Ag", "Ag", "Ag", "Ag", "Ag", "Ag", "Ag", "Ag", "Ag", "Ag", "Ag", "Ag", "Ag", "Ag", "Ag", "Ag", "Ag", "Ag", "Ag", "Ag", "Ag", "Ag", "Ag", "Ag", "Ag", "Ag", "Ag", "Ag", "Ag", "Ag", "Ag", "Ag", "Ag", "Ag", "Ag"], "cartesian_positions_angstrom": [[6.022, 8.005, -15.388], [2.012, 3.994, -15.388], [6.019, 3.995, -15.382], [2.009, 8.005, -15.382], [4.015, 6.002, -15.368], [0.005, 5.998, -15.368], [0.005, 1.992, -15.368], [4.015, 1.989, -15.367], [6.019, 6.01, -13.344], [2.01, 5.988, -13.344], [6.02, 1.979, -13.344], [2.009, 2.001, -13.343], [0.016, 8.002, -13.102], [4.004, 8.003, -13.102], [8.014, 3.993, -13.101], [4.026, 3.993, -13.102], [4.013, 5.998, -11.395], [0.004, 5.999, -11.395], [4.013, 1.989, -11.395], [0.004, 1.988, -11.395], [2.008, 6.01, -9.937], [6.018, 6.011, -9.937], [6.018, 2.001, -9.937], [2.008, 2.001, -9.937], [2.007, 8.014, -8.518], [6.018, 4.005, -8.518], [2.007, 4.005, -8.518], [6.018, 8.015, -8.518], [4.012, 4.007, -7.093], [4.012, -0.003, -7.093], [0.002, 4.007, -7.092], [0.002, -0.003, -7.092], [4.01, 6.012, -5.676], [4.01, 2.002, -5.676], [8.02, 6.012, -5.676], [8.02, 2.002, -5.676], [6.015, 2.005, -4.253], [6.015, 6.015, -4.253], [2.005, 2.005, -4.253], [2.005, 6.015, -4.253], [6.015, 4.01, -2.835], [6.015, 0.0, -2.835], [2.005, 4.01, -2.835], [2.005, 0.0, -2.835], [0.0, 0.0, -1.418], [0.0, 4.01, -1.418], [4.01, 0.0, -1.418], [4.01, 4.01, -1.418], [0.0, 2.005, 0.0], [0.0, 6.015, 0.0], [4.01, 2.005, 0.0], [4.01, 6.015, 0.0], [2.005, 6.015, 1.418], [2.005, 2.005, 1.418], [6.015, 6.015, 1.418], [6.015, 2.005, 1.418], [2.005, 0.0, 2.835], [2.005, 4.01, 2.835], [6.015, 0.0, 2.835], [6.015, 4.01, 2.835], [4.01, 4.01, 4.253], [4.01, 0.0, 4.253], [8.019, 4.01, 4.253], [8.019, 0.0, 4.253], [4.01, 6.014, 5.675], [4.009, 2.004, 5.675], [8.017, 6.014, 5.676], [8.018, 2.004, 5.675], [2.004, 2.007, 7.092], [6.013, 2.007, 7.093], [6.013, 6.016, 7.094], [2.004, 6.016, 7.093], [2.001, 8.02, 8.517], [2.001, 4.01, 8.518], [6.011, 4.01, 8.518], [6.011, 0.002, 8.517], [8.015, 8.02, 9.934], [-0.004, 4.011, 9.934], [4.006, 4.011, 9.935], [4.005, 8.02, 9.934], [4.012, 2.005, 11.394], [0.001, 6.015, 11.394], [0.0, 2.005, 11.394], [4.012, 6.015, 11.394], [2.006, 2.013, 13.1], [2.005, 6.013, 13.1], [6.015, 6.023, 13.102], [6.014, 2.003, 13.103], [-0.004, 4.012, 13.346], [4.014, 4.013, 13.346], [0.006, 0.004, 13.346], [4.004, 8.021, 13.347], [4.017, 2.008, 15.367], [0.007, 6.018, 15.367], [0.0, 2.009, 15.368], [4.01, 6.018, 15.369], [2.007, 4.01, 15.385], [6.017, 8.02, 15.385], [6.017, 4.016, 15.387], [2.007, 0.006, 15.388], [2.01, 2.008, 17.509], [0.004, 0.003, 17.506], [2.01, 6.018, 17.509], [0.005, 4.013, 17.506], [6.02, 2.008, 17.509], [4.015, 0.004, 17.506], [6.02, 6.018, 17.509], [4.014, 4.013, 17.506], [0.006, 2.008, 19.633], [6.02, 0.003, 19.633], [0.006, 6.018, 19.632], [6.02, 4.013, 19.633], [4.016, 2.008, 19.632], [2.011, 0.003, 19.633], [4.016, 6.018, 19.633], [2.011, 4.013, 19.633], [6.021, 2.008, 21.757], [4.017, 0.004, 21.759], [6.022, 6.018, 21.757], [4.017, 4.012, 21.759], [2.012, 2.008, 21.757], [0.007, 0.003, 21.759], [2.011, 6.018, 21.757], [0.007, 4.013, 21.759]]}}, {"contact_face": "(100)", "contact_strains_percent": [2.9, 2.9], "area_angstrom2": 80.4, "formula": "Ag63As45Ga40", "electron_barrier_eV": 0.78, "hole_barrier_eV": 0.45, "interface_energy_J_per_m2": 1.02, "k_mesh": [4, 4, 1], "largest_force_eV_per_angstrom": 0.033, "relaxation_settled": true, "thickest_mixed_layer_angstrom": 0.0, "contact_atoms": 63, "contact_atoms_over_3.6_angstrom_from_the_semiconductors": 45, "structure_from_the_learned_potential": {"lattice_angstrom": [[4.01, 8.019, 0.0], [-8.019, 4.01, 0.0], [2.01, -2.0, 38.73]], "species": ["Ag", "Ag", "Ag", "Ag", "Ag", "Ag", "Ag", "Ag", "Ag", "Ag", "Ag", "Ag", "Ag", "Ag", "Ag", "Ag", "Ag", "Ag", "As", "As", "As", "As", "As", "Ga", "Ga", "Ga", "Ga", "Ga", "As", "As", "As", "As", "As", "Ga", "Ga", "Ga", "Ga", "Ga", "As", "As", "As", "As", "As", "Ga", "Ga", "Ga", "Ga", "Ga", "As", "As", "As", "As", "As", "Ga", "Ga", "Ga", "Ga", "Ga", "As", "As", "As", "As", "As", "Ga", "Ga", "Ga", "Ga", "Ga", "As", "As", "As", "As", "As", "Ga", "Ga", "Ga", "Ga", "Ga", "As", "As", "As", "As", "As", "Ga", "Ga", "Ga", "Ga", "Ga", "As", "As", "As", "As", "As", "Ga", "Ga", "Ga", "Ga", "Ga", "As", "As", "As", "As", "As", "Ag", "Ag", "Ag", "Ag", "Ag", "Ag", "Ag", "Ag", "Ag", "Ag", "Ag", "Ag", "Ag", "Ag", "Ag", "Ag", "Ag", "Ag", "Ag", "Ag", "Ag", "Ag", "Ag", "Ag", "Ag", "Ag", "Ag", "Ag", "Ag", "Ag", "Ag", "Ag", "Ag", "Ag", "Ag", "Ag", "Ag", "Ag", "Ag", "Ag", "Ag", "Ag", "Ag", "Ag", "Ag"], "cartesian_positions_angstrom": [[-4.026, 5.338, -15.431], [-4.008, 12.014, -15.427], [0.019, 6.664, -15.429], [1.336, 2.703, -15.41], [-1.391, 3.995, -15.404], [-5.34, 9.299, -15.409], [-2.612, 8.008, -15.402], [-1.305, 10.671, -15.381], [1.306, 9.35, -15.38], [-0.743, 2.047, -13.511], [-3.263, 9.95, -13.507], [-2.006, 6.002, -13.462], [-6.086, 4.734, -13.431], [2.079, 7.271, -13.432], [0.652, 4.595, -13.393], [-4.659, 7.401, -13.393], [-3.414, 3.49, -13.317], [-0.589, 8.505, -13.305], [0.046, 6.363, -11.55], [-4.05, 5.63, -11.548], [-4.009, 1.998, -11.309], [0.005, 1.253, -11.206], [-4.007, 10.766, -11.208], [-2.002, 6.008, -10.122], [1.95, 6.141, -9.943], [-5.955, 5.879, -9.942], [-2.033, 1.868, -9.862], [-1.973, 10.152, -9.862], [-6.011, 8.014, -8.672], [-2.062, 8.012, -8.613], [-1.942, 4.006, -8.61], [1.952, 7.99, -8.351], [-5.956, 4.029, -8.35], [0.033, 4.01, -7.158], [-4.036, 8.014, -7.158], [-0.103, 8.01, -7.068], [-3.903, 4.014, -7.066], [-8.017, 4.007, -7.009], [-4.01, 2.001, -5.664], [-3.998, 6.034, -5.683], [-4.012, 9.986, -5.671], [0.003, 2.037, -5.671], [-0.01, 5.99, -5.683], [2.005, 6.015, -4.253], [-2.005, 2.005, -4.253], [-2.005, 6.015, -4.253], [-2.005, 10.024, -4.253], [-6.015, 6.015, -4.253], [2.005, 8.019, -2.835], [-2.005, 4.01, -2.835], [-2.005, 8.019, -2.835], [-6.015, 4.01, -2.835], [2.005, 4.01, -2.835], [-4.01, 8.019, -1.418], [4.01, 8.019, -1.418], [0.0, 4.01, -1.418], [0.0, 8.019, -1.418], [-4.01, 4.01, -1.418], [-4.01, 10.024, 0.0], [0.0, 2.005, 0.0], [0.0, 6.015, 0.0], [-4.01, 2.005, 0.0], [-4.01, 6.015, 0.0], [-2.005, 6.015, 1.418], [-2.005, 10.024, 1.418], [-6.015, 6.015, 1.418], [2.005, 6.015, 1.418], [-2.005, 2.005, 1.418], [-2.005, 8.019, 2.835], [-6.015, 4.01, 2.835], [2.005, 4.01, 2.835], [2.005, 8.019, 2.835], [-2.005, 4.01, 2.835], [0.0, 4.01, 4.253], [0.0, 8.019, 4.253], [-4.01, 4.01, 4.253], [-4.01, 8.019, 4.253], [0.0, 0.0, 4.253], [0.022, 6.003, 5.682], [-3.976, 2.002, 5.671], [-4.011, 6.014, 5.662], [-4.046, 10.027, 5.67], [-0.024, 2.016, 5.682], [-2.007, 10.026, 7.009], [-2.0, 5.912, 7.066], [-6.023, 6.122, 7.066], [2.002, 6.047, 7.158], [-2.003, 1.978, 7.158], [-6.042, 4.067, 8.348], [-1.986, 7.964, 8.349], [-2.006, 3.953, 8.61], [2.002, 4.071, 8.61], [2.002, 8.022, 8.671], [-4.146, 4.038, 9.86], [-3.882, 7.99, 9.864], [-0.135, 7.964, 9.94], [-7.892, 4.07, 9.941], [-0.003, 4.014, 10.116], [-0.752, 10.025, 11.205], [-3.271, 10.027, 11.206], [-4.013, 6.012, 11.309], [0.36, 1.967, 11.545], [-0.358, 6.06, 11.546], [-2.503, 5.427, 13.301], [-5.515, 6.604, 13.305], [1.408, 6.658, 13.388], [-1.398, 1.348, 13.393], [-1.263, 8.091, 13.43], [-6.746, 3.933, 13.432], [-0.003, 4.004, 13.462], [-3.946, 2.745, 13.504], [-4.065, 9.275, 13.508], [-4.666, 4.706, 15.374], [-3.345, 7.315, 15.377], [-2.006, 3.396, 15.401], [2.009, 4.615, 15.4], [0.716, 8.687, 15.407], [3.302, 7.342, 15.408], [-0.66, 6.028, 15.424], [-1.999, 10.019, 15.424], [0.666, 1.982, 15.427], [-1.331, 1.342, 17.391], [-6.681, 3.998, 17.38], [-4.003, 2.676, 17.383], [1.341, 6.664, 17.391], [-4.006, 9.34, 17.381], [-1.327, 8.018, 17.38], [0.004, 4.003, 17.388], [-5.336, 6.666, 17.396], [-2.673, 5.351, 17.397], [3.35, 7.339, 19.358], [-1.999, 10.017, 19.364], [0.672, 8.685, 19.358], [2.014, 4.666, 19.362], [-3.331, 7.347, 19.369], [-0.658, 6.01, 19.364], [0.67, 1.995, 19.364], [-4.677, 4.668, 19.369], [-2.002, 3.338, 19.362], [-3.998, 9.344, 21.347], [-1.321, 8.009, 21.345], [1.354, 6.68, 21.33], [-5.352, 6.676, 21.336], [-2.654, 5.338, 21.336], [0.006, 4.002, 21.338], [-6.685, 4.004, 21.345], [-4.009, 2.669, 21.346], [-1.34, 1.324, 21.331]]}, "structure_relaxed_in_r2scan": {"lattice_angstrom": [[4.01, 8.019, 0.0], [-8.019, 4.01, 0.0], [2.007, -2.003, 38.727]], "species": ["Ag", "Ag", "Ag", "Ag", "Ag", "Ag", "Ag", "Ag", "Ag", "Ag", "Ag", "Ag", "Ag", "Ag", "Ag", "Ag", "Ag", "Ag", "As", "As", "As", "As", "As", "Ga", "Ga", "Ga", "Ga", "Ga", "As", "As", "As", "As", "As", "Ga", "Ga", "Ga", "Ga", "Ga", "As", "As", "As", "As", "As", "Ga", "Ga", "Ga", "Ga", "Ga", "As", "As", "As", "As", "As", "Ga", "Ga", "Ga", "Ga", "Ga", "As", "As", "As", "As", "As", "Ga", "Ga", "Ga", "Ga", "Ga", "As", "As", "As", "As", "As", "Ga", "Ga", "Ga", "Ga", "Ga", "As", "As", "As", "As", "As", "Ga", "Ga", "Ga", "Ga", "Ga", "As", "As", "As", "As", "As", "Ga", "Ga", "Ga", "Ga", "Ga", "As", "As", "As", "As", "As", "Ag", "Ag", "Ag", "Ag", "Ag", "Ag", "Ag", "Ag", "Ag", "Ag", "Ag", "Ag", "Ag", "Ag", "Ag", "Ag", "Ag", "Ag", "Ag", "Ag", "Ag", "Ag", "Ag", "Ag", "Ag", "Ag", "Ag", "Ag", "Ag", "Ag", "Ag", "Ag", "Ag", "Ag", "Ag", "Ag", "Ag", "Ag", "Ag", "Ag", "Ag", "Ag", "Ag", "Ag", "Ag"], "cartesian_positions_angstrom": [[-4.033, 5.334, -15.407], [-4.008, 12.018, -15.406], [0.026, 6.676, -15.404], [1.338, 2.699, -15.404], [-1.4, 3.997, -15.403], [-5.343, 9.31, -15.404], [-2.605, 8.013, -15.401], [-1.295, 10.675, -15.349], [1.296, 9.352, -15.348], [-0.746, 2.056, -13.502], [-3.26, 9.952, -13.498], [-2.005, 6.004, -13.477], [-6.083, 4.719, -13.424], [2.078, 7.29, -13.423], [0.659, 4.576, -13.4], [-4.664, 7.432, -13.4], [-3.418, 3.508, -13.272], [-0.585, 8.497, -13.258], [0.042, 6.278, -11.537], [-4.049, 5.731, -11.536], [-4.01, 2.004, -11.266], [0.003, 1.244, -11.193], [-4.011, 10.78, -11.193], [-2.004, 6.011, -10.099], [1.947, 6.142, -9.937], [-5.955, 5.883, -9.937], [-2.029, 1.874, -9.86], [-1.98, 10.152, -9.859], [-6.013, 8.018, -8.649], [-2.058, 8.018, -8.599], [-1.949, 4.006, -8.598], [1.951, 7.994, -8.348], [-5.959, 4.032, -8.346], [0.028, 4.014, -7.157], [-4.035, 8.013, -7.157], [-0.103, 8.011, -7.068], [-3.905, 4.015, -7.067], [-8.019, 4.009, -7.012], [-4.01, 2.003, -5.661], [-3.999, 6.034, -5.678], [-4.012, 9.988, -5.669], [0.003, 2.038, -5.668], [-0.011, 5.993, -5.678], [2.005, 6.015, -4.253], [-2.005, 2.005, -4.253], [-2.005, 6.015, -4.253], [-2.005, 10.024, -4.253], [-6.015, 6.015, -4.253], [2.005, 8.019, -2.835], [-2.005, 4.01, -2.835], [-2.005, 8.019, -2.835], [-6.015, 4.01, -2.835], [2.005, 4.01, -2.835], [-4.01, 8.019, -1.418], [4.01, 8.019, -1.418], [0.0, 4.01, -1.418], [0.0, 8.019, -1.418], [-4.01, 4.01, -1.418], [-4.01, 10.024, 0.0], [0.0, 2.005, 0.0], [0.0, 6.015, 0.0], [-4.01, 2.005, 0.0], [-4.01, 6.015, 0.0], [-2.005, 6.015, 1.418], [-2.005, 10.024, 1.418], [-6.015, 6.015, 1.418], [2.005, 6.015, 1.418], [-2.005, 2.005, 1.418], [-2.005, 8.019, 2.835], [-6.015, 4.01, 2.835], [2.005, 4.01, 2.835], [2.005, 8.019, 2.835], [-2.005, 4.01, 2.835], [0.0, 4.01, 4.253], [0.0, 8.019, 4.253], [-4.01, 4.01, 4.253], [-4.01, 8.019, 4.253], [0.0, 0.0, 4.253], [0.019, 6.004, 5.679], [-3.976, 2.002, 5.669], [-4.011, 6.015, 5.661], [-4.046, 10.027, 5.669], [-0.021, 2.016, 5.678], [-2.006, 10.025, 7.013], [-1.999, 5.912, 7.068], [-6.023, 6.119, 7.068], [1.998, 6.042, 7.158], [-2.0, 1.979, 7.158], [-6.04, 4.064, 8.348], [-1.983, 7.966, 8.349], [-2.008, 3.956, 8.599], [2.004, 4.065, 8.599], [2.003, 8.02, 8.651], [-4.141, 4.034, 9.861], [-3.883, 7.994, 9.861], [-0.131, 7.961, 9.938], [-7.892, 4.068, 9.939], [-0.002, 4.01, 10.1], [-0.76, 10.022, 11.195], [-3.254, 10.026, 11.195], [-4.012, 6.014, 11.268], [0.269, 1.965, 11.538], [-0.272, 6.056, 11.538], [-2.492, 5.424, 13.262], [-5.527, 6.599, 13.266], [1.431, 6.666, 13.402], [-1.428, 1.342, 13.403], [-1.283, 8.087, 13.424], [-6.732, 3.934, 13.425], [-0.001, 4.004, 13.48], [-3.945, 2.749, 13.5], [-4.07, 9.271, 13.502], [-4.669, 4.715, 15.348], [-3.346, 7.304, 15.349], [-2.007, 3.402, 15.403], [2.009, 4.607, 15.403], [0.706, 8.684, 15.406], [3.308, 7.344, 15.406], [-0.669, 6.034, 15.406], [-2.002, 10.019, 15.407], [0.673, 1.974, 15.407], [-1.336, 1.348, 17.383], [-6.674, 3.999, 17.356], [-4.004, 2.685, 17.368], [1.342, 6.659, 17.383], [-4.009, 9.332, 17.367], [-1.339, 8.017, 17.355], [0.002, 4.003, 17.376], [-5.329, 6.656, 17.392], [-2.686, 5.361, 17.393], [3.356, 7.338, 19.347], [-2.002, 10.017, 19.364], [0.66, 8.687, 19.348], [2.012, 4.668, 19.362], [-3.332, 7.356, 19.381], [-0.661, 6.011, 19.365], [0.669, 1.995, 19.366], [-4.681, 4.66, 19.381], [-2.005, 3.338, 19.363], [-4.002, 9.354, 21.373], [-1.315, 8.009, 21.36], [1.361, 6.69, 21.335], [-5.36, 6.674, 21.345], [-2.651, 5.342, 21.345], [0.004, 4.003, 21.352], [-6.697, 4.004, 21.361], [-4.01, 2.66, 21.373], [-1.353, 1.314, 21.336]]}}, {"contact_face": "(100)", "contact_strains_percent": [-2.3, -2.3], "area_angstrom2": 80.4, "formula": "Ag70As45Ga40", "electron_barrier_eV": 0.77, "hole_barrier_eV": 0.46, "interface_energy_J_per_m2": 0.99, "k_mesh": [4, 4, 1], "largest_force_eV_per_angstrom": 0.032, "relaxation_settled": true, "thickest_mixed_layer_angstrom": 0.0, "contact_atoms": 70, "contact_atoms_over_3.6_angstrom_from_the_semiconductors": 51, "structure_from_the_learned_potential": {"lattice_angstrom": [[4.01, 8.019, 0.0], [-8.019, 4.01, 0.0], [-0.847, 5.158, 40.05]], "species": ["Ag", "Ag", "Ag", "Ag", "Ag", "Ag", "Ag", "Ag", "Ag", "Ag", "Ag", "Ag", "Ag", "Ag", "Ag", "Ag", "Ag", "Ag", "Ag", "Ag", "As", "As", "As", "As", "As", "Ga", "Ga", "Ga", "Ga", "Ga", "As", "As", "As", "As", "As", "Ga", "Ga", "Ga", "Ga", "Ga", "As", "As", "As", "As", "As", "Ga", "Ga", "Ga", "Ga", "Ga", "As", "As", "As", "As", "As", "Ga", "Ga", "Ga", "Ga", "Ga", "As", "As", "As", "As", "As", "Ga", "Ga", "Ga", "Ga", "Ga", "As", "As", "As", "As", "As", "Ga", "Ga", "Ga", "Ga", "Ga", "As", "As", "As", "As", "As", "Ga", "Ga", "Ga", "Ga", "Ga", "As", "As", "As", "As", "As", "Ga", "Ga", "Ga", "Ga", "Ga", "As", "As", "As", "As", "As", "Ag", "Ag", "Ag", "Ag", "Ag", "Ag", "Ag", "Ag", "Ag", "Ag", "Ag", "Ag", "Ag", "Ag", "Ag", "Ag", "Ag", "Ag", "Ag", "Ag", "Ag", "Ag", "Ag", "Ag", "Ag", "Ag", "Ag", "Ag", "Ag", "Ag", "Ag", "Ag", "Ag", "Ag", "Ag", "Ag", "Ag", "Ag", "Ag", "Ag", "Ag", "Ag", "Ag", "Ag", "Ag", "Ag", "Ag", "Ag", "Ag", "Ag"], "cartesian_positions_angstrom": [[-5.749, 5.799, -15.785], [-2.508, 8.215, -15.777], [-0.533, 2.19, -15.785], [-2.89, 5.392, -15.77], [-0.116, 5.0, -15.771], [-5.357, 8.606, -15.763], [-3.313, 2.611, -15.766], [0.29, 7.821, -15.77], [-2.148, 11.036, -15.746], [3.069, 7.41, -15.743], [-4.124, 6.977, -13.756], [-3.753, 9.809, -13.698], [-0.943, 9.478, -13.699], [-4.501, 4.224, -13.679], [-1.331, 6.606, -13.645], [1.096, 3.41, -13.641], [1.47, 6.205, -13.615], [1.882, 9.026, -13.599], [-7.333, 4.547, -13.591], [-1.683, 3.796, -13.578], [-0.021, 2.094, -11.605], [0.037, 6.702, -11.304], [0.002, 9.244, -11.296], [-4.015, 6.767, -11.224], [-4.026, 9.3, -11.212], [-1.94, 1.918, -10.051], [-6.115, 6.124, -10.034], [-1.99, 6.182, -9.888], [2.007, 5.997, -9.868], [-1.999, 9.827, -9.875], [-5.99, 4.0, -8.693], [-2.03, 4.011, -8.68], [2.102, 8.024, -8.487], [1.901, 4.002, -8.45], [-1.983, 8.003, -8.284], [-4.014, 4.014, -7.203], [-7.926, 4.007, -7.119], [-0.096, 4.004, -7.095], [-4.078, 8.01, -7.023], [0.089, 8.025, -7.017], [-3.993, 2.048, -5.684], [-4.025, 5.972, -5.681], [-4.006, 10.042, -5.663], [-0.001, 1.995, -5.682], [-0.001, 5.995, -5.655], [2.005, 6.015, -4.253], [-2.005, 2.005, -4.253], [-2.005, 6.015, -4.253], [-2.005, 10.024, -4.253], [-6.015, 6.015, -4.253], [2.005, 8.019, -2.835], [-2.005, 4.01, -2.835], [-2.005, 8.019, -2.835], [-6.015, 4.01, -2.835], [2.005, 4.01, -2.835], [-4.01, 8.019, -1.418], [4.01, 8.019, -1.418], [0.0, 4.01, -1.418], [0.0, 8.019, -1.418], [-4.01, 4.01, -1.418], [-4.01, 10.024, 0.0], [0.0, 2.005, 0.0], [0.0, 6.015, 0.0], [-4.01, 2.005, 0.0], [-4.01, 6.015, 0.0], [-2.005, 6.015, 1.418], [-2.005, 10.024, 1.418], [-6.015, 6.015, 1.418], [2.005, 6.015, 1.418], [-2.005, 2.005, 1.418], [-2.005, 8.019, 2.835], [-6.015, 4.01, 2.835], [2.005, 4.01, 2.835], [2.005, 8.019, 2.835], [-2.005, 4.01, 2.835], [0.0, 4.01, 4.253], [0.0, 8.019, 4.253], [-4.01, 4.01, 4.253], [-4.01, 8.019, 4.253], [0.0, 0.0, 4.253], [0.019, 6.011, 5.662], [-4.027, 2.006, 5.654], [-4.051, 6.03, 5.681], [-4.017, 10.026, 5.681], [0.044, 1.988, 5.684], [-2.014, 6.088, 7.022], [-1.999, 1.921, 7.018], [-2.009, 10.124, 7.094], [2.003, 5.926, 7.118], [-6.01, 6.025, 7.204], [-2.021, 3.994, 8.282], [-2.01, 8.126, 8.45], [2.009, 7.926, 8.488], [-6.009, 4.038, 8.677], [-6.023, 8.001, 8.694], [-0.198, 4.007, 9.874], [-0.018, 8.019, 9.872], [-3.84, 3.996, 9.887], [-3.899, 8.123, 10.032], [3.926, 7.959, 10.047], [-0.724, 6.033, 11.218], [-3.265, 6.022, 11.226], [-0.776, 2.008, 11.295], [-3.32, 1.972, 11.302], [-3.9, 10.051, 11.601], [-6.192, 3.705, 13.579], [3.044, 8.155, 13.595], [2.578, 5.339, 13.592], [0.223, 8.574, 13.619], [-2.569, 8.947, 13.637], [-3.383, 3.355, 13.645], [-5.754, 6.518, 13.67], [-0.504, 2.963, 13.691], [-0.174, 5.776, 13.695], [-3.002, 6.146, 13.755], [1.433, 6.972, 15.742], [1.05, 4.167, 15.741], [-7.372, 5.335, 15.758], [-2.163, 1.732, 15.766], [-0.976, 10.158, 15.77], [-1.38, 7.379, 15.762], [-4.592, 4.913, 15.77], [-3.786, 10.575, 15.78], [-1.77, 4.529, 15.774], [-4.187, 7.771, 15.783], [-3.372, 3.338, 17.904], [0.233, 8.556, 17.901], [-0.17, 5.755, 17.886], [-0.557, 2.945, 17.89], [-6.182, 3.747, 17.912], [-2.578, 8.962, 17.906], [-2.976, 6.147, 17.89], [3.039, 8.162, 17.904], [2.63, 5.356, 17.894], [-5.782, 6.553, 17.894], [-0.968, 10.161, 20.023], [-1.373, 7.35, 20.017], [-1.769, 4.546, 20.018], [-2.167, 1.74, 20.027], [-3.78, 10.567, 20.024], [-4.181, 7.758, 20.018], [-4.576, 4.953, 20.024], [1.434, 6.953, 20.024], [1.034, 4.149, 20.022], [0.636, 1.346, 20.032], [-2.572, 8.96, 22.135], [-2.976, 6.151, 22.141], [-3.372, 3.345, 22.145], [0.232, 8.554, 22.14], [2.64, 5.352, 22.152], [-5.782, 6.567, 22.156], [-6.174, 3.751, 22.143], [-0.172, 5.744, 22.15], [-0.572, 2.944, 22.161], [3.045, 8.157, 22.159]]}, "structure_relaxed_in_r2scan": {"lattice_angstrom": [[4.01, 8.019, 0.0], [-8.019, 4.01, 0.0], [-0.897, 5.208, 40.125]], "species": ["Ag", "Ag", "Ag", "Ag", "Ag", "Ag", "Ag", "Ag", "Ag", "Ag", "Ag", "Ag", "Ag", "Ag", "Ag", "Ag", "Ag", "Ag", "Ag", "Ag", "As", "As", "As", "As", "As", "Ga", "Ga", "Ga", "Ga", "Ga", "As", "As", "As", "As", "As", "Ga", "Ga", "Ga", "Ga", "Ga", "As", "As", "As", "As", "As", "Ga", "Ga", "Ga", "Ga", "Ga", "As", "As", "As", "As", "As", "Ga", "Ga", "Ga", "Ga", "Ga", "As", "As", "As", "As", "As", "Ga", "Ga", "Ga", "Ga", "Ga", "As", "As", "As", "As", "As", "Ga", "Ga", "Ga", "Ga", "Ga", "As", "As", "As", "As", "As", "Ga", "Ga", "Ga", "Ga", "Ga", "As", "As", "As", "As", "As", "Ga", "Ga", "Ga", "Ga", "Ga", "As", "As", "As", "As", "As", "Ag", "Ag", "Ag", "Ag", "Ag", "Ag", "Ag", "Ag", "Ag", "Ag", "Ag", "Ag", "Ag", "Ag", "Ag", "Ag", "Ag", "Ag", "Ag", "Ag", "Ag", "Ag", "Ag", "Ag", "Ag", "Ag", "Ag", "Ag", "Ag", "Ag", "Ag", "Ag", "Ag", "Ag", "Ag", "Ag", "Ag", "Ag", "Ag", "Ag", "Ag", "Ag", "Ag", "Ag", "Ag", "Ag", "Ag", "Ag", "Ag", "Ag"], "cartesian_positions_angstrom": [[-5.744, 5.768, -15.769], [-2.488, 8.196, -15.78], [-0.507, 2.159, -15.755], [-2.863, 5.358, -15.772], [-0.084, 4.968, -15.772], [-5.345, 8.584, -15.76], [-3.286, 2.58, -15.764], [0.317, 7.802, -15.766], [-2.13, 11.017, -15.746], [3.087, 7.396, -15.736], [-4.104, 6.933, -13.766], [-3.747, 9.773, -13.698], [-0.92, 9.446, -13.701], [-4.482, 4.188, -13.675], [-1.316, 6.586, -13.653], [1.113, 3.412, -13.616], [1.479, 6.192, -13.601], [1.902, 9.002, -13.593], [-7.312, 4.523, -13.554], [-1.675, 3.788, -13.581], [-0.042, 2.097, -11.584], [0.014, 6.728, -11.283], [-0.018, 9.249, -11.269], [-4.036, 6.826, -11.22], [-4.035, 9.351, -11.182], [-1.961, 1.93, -10.038], [-6.124, 6.144, -10.031], [-2.012, 6.194, -9.888], [1.993, 6.02, -9.856], [-2.007, 9.857, -9.851], [-5.994, 4.026, -8.67], [-2.043, 4.024, -8.662], [2.09, 8.038, -8.471], [1.886, 4.018, -8.442], [-1.996, 8.013, -8.282], [-4.021, 4.023, -7.187], [-7.928, 4.014, -7.114], [-0.111, 4.012, -7.092], [-4.092, 8.018, -7.032], [0.081, 8.03, -7.023], [-3.997, 2.051, -5.68], [-4.026, 5.983, -5.678], [-4.008, 10.045, -5.663], [-0.005, 2.003, -5.677], [-0.004, 6.004, -5.653], [2.005, 6.015, -4.253], [-2.005, 2.005, -4.253], [-2.005, 6.015, -4.253], [-2.005, 10.024, -4.253], [-6.015, 6.015, -4.253], [2.005, 8.019, -2.835], [-2.005, 4.01, -2.835], [-2.005, 8.019, -2.835], [-6.015, 4.01, -2.835], [2.005, 4.01, -2.835], [-4.01, 8.019, -1.418], [4.01, 8.019, -1.418], [0.0, 4.01, -1.418], [0.0, 8.019, -1.418], [-4.01, 4.01, -1.418], [-4.01, 10.024, 0.0], [0.0, 2.005, 0.0], [0.0, 6.015, 0.0], [-4.01, 2.005, 0.0], [-4.01, 6.015, 0.0], [-2.005, 6.015, 1.418], [-2.005, 10.024, 1.418], [-6.015, 6.015, 1.418], [2.005, 6.015, 1.418], [-2.005, 2.005, 1.418], [-2.005, 8.019, 2.835], [-6.015, 4.01, 2.835], [2.005, 4.01, 2.835], [2.005, 8.019, 2.835], [-2.005, 4.01, 2.835], [0.0, 4.01, 4.253], [0.0, 8.019, 4.253], [-4.01, 4.01, 4.253], [-4.01, 8.019, 4.253], [0.0, 0.0, 4.253], [0.023, 6.009, 5.66], [-4.019, 2.006, 5.652], [-4.04, 6.027, 5.676], [-4.009, 10.026, 5.675], [0.047, 1.989, 5.679], [-2.003, 6.086, 7.027], [-1.992, 1.912, 7.02], [-2.0, 10.124, 7.09], [2.011, 5.912, 7.11], [-5.999, 6.017, 7.183], [-2.006, 3.988, 8.277], [-1.991, 8.123, 8.434], [2.026, 7.918, 8.464], [-5.997, 4.036, 8.656], [-5.993, 7.985, 8.665], [-0.16, 3.989, 9.846], [0.009, 8.011, 9.849], [-3.828, 3.997, 9.878], [-3.871, 8.1, 10.024], [3.939, 7.954, 10.029], [-0.665, 6.017, 11.175], [-3.19, 6.01, 11.217], [-0.776, 1.993, 11.256], [-3.295, 1.968, 11.268], [-3.891, 10.036, 11.564], [-6.191, 3.71, 13.566], [3.032, 8.151, 13.573], [2.567, 5.34, 13.556], [0.224, 8.577, 13.596], [-2.556, 8.945, 13.607], [-3.393, 3.36, 13.622], [-5.78, 6.522, 13.652], [-0.524, 2.966, 13.66], [-0.203, 5.792, 13.685], [-3.037, 6.15, 13.757], [1.438, 6.979, 15.72], [1.037, 4.163, 15.723], [-7.388, 5.334, 15.731], [-2.166, 1.738, 15.74], [-0.984, 10.163, 15.751], [-1.386, 7.392, 15.741], [-4.61, 4.908, 15.755], [-3.799, 10.581, 15.737], [-1.772, 4.521, 15.757], [-4.203, 7.783, 15.754], [-3.381, 3.343, 17.916], [0.227, 8.563, 17.892], [-0.18, 5.762, 17.873], [-0.565, 2.945, 17.905], [-6.194, 3.756, 17.918], [-2.587, 8.972, 17.899], [-2.989, 6.152, 17.863], [3.033, 8.169, 17.914], [2.622, 5.361, 17.895], [-5.795, 6.559, 17.894], [-0.979, 10.17, 20.046], [-1.387, 7.36, 20.016], [-1.778, 4.559, 20.028], [-2.179, 1.748, 20.06], [-3.791, 10.577, 20.058], [-4.194, 7.766, 20.032], [-4.59, 4.964, 20.051], [1.426, 6.959, 20.044], [1.022, 4.159, 20.046], [0.622, 1.354, 20.079], [-2.587, 8.972, 22.186], [-2.989, 6.165, 22.18], [-3.386, 3.361, 22.194], [0.212, 8.565, 22.175], [2.621, 5.367, 22.207], [-5.797, 6.585, 22.204], [-6.189, 3.763, 22.202], [-0.19, 5.763, 22.185], [-0.593, 2.96, 22.215], [3.025, 8.17, 22.234]]}}, {"contact_face": "(110)", "contact_strains_percent": [3.6, -2.3], "area_angstrom2": 48.2, "formula": "Ag36As21Ga20", "electron_barrier_eV": 0.84, "hole_barrier_eV": 0.38, "interface_energy_J_per_m2": 1.03, "k_mesh": [6, 4, 1], "largest_force_eV_per_angstrom": 0.017, "relaxation_settled": true, "thickest_mixed_layer_angstrom": 0.0, "contact_atoms": 36, "contact_atoms_over_3.6_angstrom_from_the_semiconductors": 22, "structure_from_the_learned_potential": {"lattice_angstrom": [[4.01, 4.01, 0.0], [-8.019, 4.01, 0.0], [1.983, 1.98, 32.694]], "species": ["Ag", "Ag", "Ag", "Ag", "Ag", "Ag", "Ag", "Ag", "Ag", "Ag", "Ag", "Ag", "Ga", "As", "As", "As", "Ga", "Ga", "Ga", "As", "As", "As", "Ga", "Ga", "Ga", "As", "As", "As", "Ga", "Ga", "Ga", "As", "As", "As", "Ga", "Ga", "Ga", "As", "As", "As", "Ga", "Ga", "Ga", "As", "As", "As", "Ga", "Ga", "Ga", "As", "As", "As", "Ga", "Ag", "Ag", "Ag", "Ag", "Ag", "Ag", "Ag", "Ag", "Ag", "Ag", "Ag", "Ag", "Ag", "Ag", "Ag", "Ag", "Ag", "Ag", "Ag", "Ag", "Ag", "Ag", "Ag", "Ag"], "cartesian_positions_angstrom": [[-3.467, 3.478, -13.514], [-0.498, 0.531, -13.504], [1.489, 2.557, -13.37], [-1.443, 5.458, -13.37], [-3.986, 6.022, -12.148], [-5.986, 4.009, -12.132], [0.998, 5.026, -11.882], [-0.945, 2.992, -11.874], [-3.568, 3.676, -10.728], [-0.382, 0.352, -10.707], [-1.62, 5.808, -10.376], [1.705, 2.195, -10.367], [-2.006, 1.998, -9.481], [-6.013, 3.993, -8.792], [-1.992, 4.155, -8.427], [1.995, 3.856, -8.422], [-4.115, 4.06, -7.161], [-7.911, 3.957, -7.158], [-0.0, 4.006, -6.98], [-4.01, 6.012, -5.674], [0.012, 1.945, -5.677], [-4.02, 2.059, -5.678], [-2.005, 2.005, -4.253], [-2.005, 6.015, -4.253], [2.005, 2.005, -4.253], [-2.005, 4.01, -2.835], [-6.015, 4.01, -2.835], [2.005, 4.01, -2.835], [0.0, 0.0, -1.418], [0.0, 4.01, -1.418], [-4.01, 4.01, -1.418], [0.0, 2.005, 0.0], [0.0, 6.015, 0.0], [-4.01, 6.015, 0.0], [-2.005, 6.015, 1.418], [2.005, 2.005, 1.418], [-2.005, 2.005, 1.418], [-6.015, 4.01, 2.835], [2.005, 4.01, 2.835], [-2.005, 4.01, 2.835], [0.0, 4.01, 4.253], [-4.01, 4.01, 4.253], [0.0, 0.0, 4.253], [-0.059, 6.025, 5.677], [-4.012, 6.014, 5.674], [0.056, 1.993, 5.676], [-2.006, 2.005, 6.978], [-5.966, 5.909, 7.159], [-2.058, 6.117, 7.16], [2.155, 4.021, 8.425], [-2.157, 3.994, 8.427], [-6.019, 4.008, 8.794], [0.002, 4.006, 9.482], [-3.815, 3.66, 10.368], [-0.209, 0.312, 10.381], [1.66, 2.376, 10.697], [-1.659, 5.587, 10.724], [1.0, 5.013, 11.874], [-0.986, 2.957, 11.876], [-6.014, 3.986, 12.135], [-4.012, 5.993, 12.149], [-3.455, 3.443, 13.365], [-0.55, 0.516, 13.375], [1.476, 2.504, 13.5], [-1.474, 5.467, 13.51], [1.012, 4.99, 14.889], [-6.014, 3.985, 14.922], [-1.011, 2.978, 14.888], [-4.01, 5.988, 14.942], [-3.503, 3.476, 16.346], [1.494, 2.488, 16.345], [-1.494, 5.477, 16.346], [-0.507, 0.479, 16.348], [-4.012, 5.986, 17.772], [1.007, 4.994, 17.804], [-6.016, 3.982, 17.751], [-1.006, 2.971, 17.803]]}, "structure_relaxed_in_r2scan": {"lattice_angstrom": [[4.01, 4.01, 0.0], [-8.019, 4.01, 0.0], [1.987, 1.981, 32.658]], "species": ["Ag", "Ag", "Ag", "Ag", "Ag", "Ag", "Ag", "Ag", "Ag", "Ag", "Ag", "Ag", "Ga", "As", "As", "As", "Ga", "Ga", "Ga", "As", "As", "As", "Ga", "Ga", "Ga", "As", "As", "As", "Ga", "Ga", "Ga", "As", "As", "As", "Ga", "Ga", "Ga", "As", "As", "As", "Ga", "Ga", "Ga", "As", "As", "As", "Ga", "Ga", "Ga", "As", "As", "As", "Ga", "Ag", "Ag", "Ag", "Ag", "Ag", "Ag", "Ag", "Ag", "Ag", "Ag", "Ag", "Ag", "Ag", "Ag", "Ag", "Ag", "Ag", "Ag", "Ag", "Ag", "Ag", "Ag", "Ag", "Ag"], "cartesian_positions_angstrom": [[-3.476, 3.481, -13.516], [-0.496, 0.532, -13.512], [1.488, 2.561, -13.351], [-1.448, 5.46, -13.352], [-3.988, 6.021, -12.143], [-5.993, 4.012, -12.128], [0.986, 5.032, -11.871], [-0.942, 2.993, -11.865], [-3.575, 3.67, -10.756], [-0.391, 0.352, -10.747], [-1.634, 5.811, -10.362], [1.69, 2.204, -10.358], [-1.999, 2.002, -9.512], [-6.011, 4.005, -8.761], [-2.009, 4.147, -8.412], [2.018, 3.87, -8.409], [-4.114, 4.066, -7.147], [-7.907, 3.955, -7.145], [0.003, 4.01, -6.994], [-4.009, 6.015, -5.654], [0.008, 1.953, -5.678], [-4.016, 2.058, -5.679], [-2.005, 2.005, -4.253], [-2.005, 6.015, -4.253], [2.005, 2.005, -4.253], [-2.005, 4.01, -2.835], [-6.015, 4.01, -2.835], [2.005, 4.01, -2.835], [0.0, 0.0, -1.418], [0.0, 4.01, -1.418], [-4.01, 4.01, -1.418], [0.0, 2.005, 0.0], [0.0, 6.015, 0.0], [-4.01, 6.015, 0.0], [-2.005, 6.015, 1.418], [2.005, 2.005, 1.418], [-2.005, 2.005, 1.418], [-6.015, 4.01, 2.835], [2.005, 4.01, 2.835], [-2.005, 4.01, 2.835], [0.0, 4.01, 4.253], [-4.01, 4.01, 4.253], [0.0, 0.0, 4.253], [-0.057, 6.022, 5.679], [-4.011, 6.014, 5.659], [0.055, 1.996, 5.678], [-2.006, 2.003, 6.986], [-5.958, 5.906, 7.156], [-2.064, 6.117, 7.158], [2.146, 4.008, 8.412], [-2.146, 4.005, 8.416], [-6.018, 4.008, 8.776], [0.003, 4.0, 9.488], [-3.814, 3.661, 10.362], [-0.208, 0.317, 10.372], [1.65, 2.39, 10.739], [-1.651, 5.584, 10.752], [0.992, 5.019, 11.864], [-0.986, 2.957, 11.863], [-6.016, 3.988, 12.13], [-4.012, 5.994, 12.145], [-3.455, 3.446, 13.342], [-0.553, 0.52, 13.349], [1.475, 2.501, 13.514], [-1.475, 5.476, 13.52], [1.016, 4.993, 14.875], [-6.014, 3.987, 14.919], [-1.017, 2.98, 14.874], [-4.01, 5.991, 14.934], [-3.497, 3.473, 16.332], [1.486, 2.502, 16.328], [-1.487, 5.47, 16.329], [-0.513, 0.487, 16.332], [-4.011, 5.99, 17.744], [1.007, 4.999, 17.792], [-6.016, 3.986, 17.729], [-1.005, 2.972, 17.79]]}}], "notes_on_the_results": {"notes": ["in cells 1, 2 and 3 the two interfaces together are rich in the semiconductor's anions, as the search could choose among a face's endings and add atoms; a real contact with fewer to draw on could have another barrier", "the chemical potentials given are in the middle of the range that the two crystals allow; the search could add or remove atoms at those, as if from a reservoir, and the interface energy includes what that gained; had the two crystals been their only source, with pure elements left over, the same cells would give about 1.2 J/m², or less if those elements reacted in turn", "the calculated gap is 0.2 to 0.4 eV narrower than the measured one"]}, "run_times": ["structure search with the learned potential PET-MAD, 4 runs (77 to 155 atoms): 535 to 857 s each on 16 vCPUs (AMD EPYC).", "r²SCAN relaxation in our DFT code, 4 runs (77 to 155 atoms): 70 to 231 s each on 16 vCPUs (AMD EPYC).", "r²SCAN single point in our DFT code (124 atoms): 775 s on 16 vCPUs (AMD EPYC).", "r²SCAN single point in our DFT code, 2 runs (148 to 155 atoms): 213 to 318 s each on 60 vCPUs (AMD EPYC).", "r²SCAN single point in our DFT code (77 atoms): 154 s on 16 vCPUs (AMD EPYC)."]}